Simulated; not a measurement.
{"formula": "Tl2GeS3", "space_group": "P-1", "property": "lattice thermal conductivity", "of": {"temperature_K": 600}, "method": {"name": "the phonons' Boltzmann equation with three-phonon, four-phonon and isotope scattering, and wave-like tunnelling between branches, on forces from r²SCAN+rVV10", "program": "The DFT code, phono3py 4.13 and FourPhonon 1.3, with our own scripts for the force constants", "known_error": "In our tests near 300 K, some in PBEsol, crystals that were too anharmonic for this method or had imaginary modes came out at 0.3 to 4 times the measured value."}, "notes": ["The crystal is taken as perfectly ordered, and any mixing of its elements on one kind of site, as in a solid solution, would usually lower the conductivity, and greatly if their masses differ widely.", "An element's sites are numbered in the order in which the structure lists them.", "Wavevectors q are in the reciprocal axes of the conventional cell.", "The vibrations are calculated without spin–orbit coupling, which can shift them with such heavy atoms.", "The remaining notes are on the crystal's structure and ground state.", "The gap in r²SCAN+rVV10 is typically 20 to 30% too narrow, by our tests."], "caution": "Some of these results are doubtful; see the notes after them.", "values": {"conductivity_W_per_m_K": null}, "structure": {"cell": {"a": 6.699, "b": 6.655, "c": 8.385, "alpha": 90.83, "beta": 68.78, "gamma": 67.44}, "sites": [["Tl", "2i", 0.1131, 0.059, 0.1714], ["Tl", "2i", 0.2548, 0.3127, 0.6126], ["Ge", "2i", 0.4307, 0.4527, 0.1862], ["S", "2i", 0.2375, 0.5284, 0.0046], ["S", "2i", 0.2454, 0.7114, 0.4142], ["S", "2i", 0.4907, 0.8842, 0.7663]], "relaxed_in": "r²SCAN+rVV10", "starting_structure": "a calculated one from the Materials Project"}, "ground_state": {"method": "r²SCAN+rVV10", "program": "dft", "energy_above_hull_meV_per_atom": 0, "magnetic_order": "none"}, "notes_on_the_results": {"notes": ["The conductivity isn't settled, since at 600 K the calculated widths of its phonons are on average 19.9% of their frequencies, counting none as over 100%, and we trust this perturbation theory only up to 8%. Without four-phonon scattering, whose calculated rates are unsure once they are so high, the mean width would be 11.7%. The fitted force constants give no imaginary phonon.", "The solution itself came to 0.29 W/(m K), as a mean over directions. That and the figures below may be far off, and count as no values. In our tests, crystals that were too anharmonic mostly came out at 0.4 to 0.9 times their measured conductivities, but CuI at 4 times. The force constants were fitted to the forces in 142 randomly displaced supercells, with Born charges found by perturbation theory with r²SCAN.", "By direction, the solution came to 0.25 W/(m K) along a, 0.28 along b and 0.36 along c, and its principal values are 0.24, 0.27 and 0.38. The lowest lies 14° from the normal to b and c.", "The heat capacity is 1.54 MJ/(m³ K). In displacements as large as classical thermal motion's, the cubic forces are 28% of the harmonic ones. The strongest bonds set that figure, which says little of a loosely held atom. Over all the modes, most of which carry little heat, the phonons' widths are on average 19.9% of their frequencies, and would be 11.7% without four-phonon scattering. Four-phonon collisions make 33% of the scattering of those that carry the heat.", "Half of the heat is carried by phonons below 17 cm⁻¹, and nine tenths below 169, in a spectrum that reaches 435 and whose widest gap runs from 220 to 298. Half is carried by free paths of over 3.8 nm, in modes that hold 0.60% of the heat capacity. Half is carried by phonons that are faster than 1.2 km/s, and half by those that live longer than 2.7 ps. These medians follow whichever modes still carry the heat, so more scattering can raise them.", "By frequency, in steps of 50 cm⁻¹ from zero, the shares of the heat are 77, 8, 3, 6, 1, 0 and 2%, with 3% above 350. By branch, counted from the lowest at each wavevector, the first 6 carry 29, 24, 16, 2, 1 and 1%, and the other 30 together 27%.", "These are the 8 modes with the largest shares of the heat on this mesh of 847 wavevectors, each with its number of equivalent wavevectors, its frequency, speed and lifetime, and their joint share: branch 1 at q = (1/11, 0, 0), ×2, 4 cm⁻¹, 1.7 km/s, 24 ps, 3.0%; branch 2 at q = (0, 1/11, 0), ×2, 8 cm⁻¹, 2.1 km/s, 14 ps, 2.6%; branch 3 at q = (1/11, 0, 0), ×2, 13 cm⁻¹, 2.4 km/s, 7.5 ps, 1.9%; branch 3 at q = (0, 1/11, 0), ×2, 12 cm⁻¹, 2.5 km/s, 6.8 ps, 1.8%; branch 2 at q = (0, 0, 1/7), ×2, 9 cm⁻¹, 1.8 km/s, 10 ps, 1.7%; branch 2 at q = (1/11, 1/11, 0), ×2, 9 cm⁻¹, 2.1 km/s, 8.6 ps, 1.7%; branch 1 at q = (1/11, 1/11, 0), ×2, 6 cm⁻¹, 1.2 km/s, 25 ps, 1.6%; branch 3 at q = (1/11, 1/11, 0), ×2, 13 cm⁻¹, 2.3 km/s, 6.2 ps, 1.6%. The modes nearest Γ also stand for the longer waves that the mesh misses, so their shares, and those of the lowest frequencies, depend on the mesh. The four-phonon rates are sampled at random, so the lifetime and share of a mode that is scattered mostly that way can be far off.", "It would be 23% higher without four-phonon scattering, the same with one isotope of each element, and the same by relaxation times. Tunnelling between modes gives 61% of it, or 0.18 W/(m K), which is left out of the shares of the heat above. Our own correction for the longest sound waves, which phono3py's mesh samples poorly, gives 5% of the conductivity. In grains of 100 nm, whose walls scatter every phonon, it is 0.29 W/(m K), or 100% as much. That includes 0.18 W/(m K) of tunnelling, which was calculated again with the walls' scattering added to the modes' widths. Of the heat in those grains, tunnelling aside, half is carried below 18 cm⁻¹ and nine tenths below 173, and the lowest three branches carry 67%. With tunnelling, the conductivity within such a grain is 0.24 W/(m K) along a, 0.27 along b and 0.35 along c. Tunnelling isn't calculated again for the mean values without four-phonon scattering and with one isotope of each element, but is held at 0.18 W/(m K).", "By the fitted force constants, the lowest optical mode at Γ is 31 cm⁻¹, with 94% of its kinetic energy on Tl (93% on Tl1); and the lowest mode of the waves that double the cell, at q = (0, 1/2, 0), is 16 cm⁻¹, moving the atoms mostly along a, with 76% of its kinetic energy on Tl (68% on Tl2), 13% on S and 11% on Ge. Under 40 cm⁻¹ the fit can be off by tens of cm⁻¹, and can hide a weak instability. A mode can be low because its atoms are heavy, so these shares needn't show which atom is held most loosely.", "At 600 K its phonons are strongly damped. Heat then also shifts their frequencies, which is left out, and can change the value by a third or more.", "A separate calculation of its harmonic spectrum, by frozen waves, found no imaginary mode at its own wavevectors.", "The remaining notes are on the crystal's structure and ground state.", "Learned potentials relaxed some other structures of this formula and put them higher, and DFT didn't calculate them, so one may still be lower."]}, "run_times": {"this_property": ["Drawing of randomly displaced supercells: 2 s on 4 vCPUs (AMD EPYC).", "r²SCAN+rVV10 single point, 146 runs: from 5 s (36 atoms, 2×2×2 k-mesh) to 21 s (60 atoms, 12 k-points) on 16 vCPUs (AMD EPYC), summing to 27 min.", "r²SCAN DFPT permittivity and Born charges with their ground state (12 atoms, 48 k-points, further k-points of its own for the field's response): 64 s on 16 vCPUs (Intel Xeon 6975P-C).", "phono3py and FourPhonon, phonon Boltzmann transport with three-phonon scattering and randomly sampled four-phonon processes, after a fit of force constants to given forces (12 atoms, 847 three-phonon q-points): 7.6 min on 16 vCPUs (Intel Xeon).", "Together these used 9.6 vCPU-hours."]}}